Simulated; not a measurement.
{"step": "H in the O vacancy → the vacancy + H on a nearby anion, in a cell of charge +1", "site": "a vacancy of O", "place": "1.1 Å into the amorphous HfO₂ from interface 2, the first interface of SiO₂ with HfO₂", "stack": "HfO₂/SiO₂ on Si(001)", "series": ["the reactions of one O vacancy (at O183, a vacancy of O) in a stack of HfO₂/SiO₂ on Si(001), by the reagent", "the step H in the O vacancy → the vacancy + H on a nearby anion, in a cell of charge +1, at the O vacancy of amorphous HfO₂ in a stack of HfO₂/SiO₂ on Si(001), by its depth at interface 2, the first interface of SiO₂ with HfO₂", "H in the O vacancy → the vacancy + H on a nearby anion, in a cell of charge +1, at the vacancy that O183 leaves in a stack of HfO₂/SiO₂ on Si(001), and in stacks of the same bonding, by the high-κ layer's share of Zr"], "model": "The clean cell has 289 atoms and is 10.9 × 10.9 Å in the plane. It repeats 16 Å of Si, 6 Å of amorphous SiO₂, 10 Å of amorphous HfO₂ and 6 Å of amorphous SiO₂, with no vacuum. The cell is a periodic stack of 16 Å of Si(001), at its own r²SCAN lattice in the plane, and 10 Å of amorphous HfO₂, of about 9.5 g/cm³, with 6 Å of amorphous SiO₂ between them on each side. The channel's two faces have 24 Si–O and 4 Si–H bonds, and 2 Si–Si between their own atoms. The film has just enough oxygen to close every shell. The learned potentials NEP89 and PET-MAD melted the film and cooled it over about 160 ps, with restraints that kept the faces' chosen bonds, the layers and a small dipole, and kept it from crystallising. It was chosen from several such quenches for a clean gap and a weak field in the channel, in r²SCAN. r²SCAN made and undid 24 defects in it, to let it settle, and relaxed its atoms and its period. A real interface has many local structures, and this is only one model.", "method": "Plane-wave PAW DFT in our DFT code, with waves that fade out about a cutoff of 510 eV and end at 561, the one k-point (¼, ¼, ¼) and 0.01 eV of Gaussian smearing. A model of springs sketched routes for this step, with its possible partners and the sides from which they meet. A learned potential followed those, and proposed 4 routes. The meta-GGA r²SCAN took a single point at each one's top, and relaxed the ends of each, with all atoms free in a fixed lattice. It ran a climbing-image nudged elastic band of five inner images on 1 of them. The screened hybrid HSE06 then relaxed that route's ends and band again. The values in the double range-separated hybrid HISS are single points on HSE06's structures. A charge's periodic images are removed by this study's own solution of Komsa and Pasquarello's model for layered dielectrics. A band edge is the bulk's in the same functional, lined up by the potential in its layer. Every functional's start, top and end were solved with a search for lower electronic states. This is one step at one site of one model, and another mechanism can be lower. The energies have no vibrations, tunnelling or temperature.", "known_errors": "Against 10 measured activation energies of H₂'s reaction with dangling bonds and of the H's loss, with zero-point terms, HSE06 was 0.35 eV off on average (16% of their size). That missed our marks, but beat predicting no change between like cases. The others' mean misses were: HISS 0.36 eV (17%), r²SCAN 0.39 eV (18%). At the Si and Ge of a channel, its barriers counted from H₂ in the gas were on average 0.33 eV too low (21%), and its energies to free an H atom 0.48 eV too high (18%). Some of the measured barriers count from H₂ dissolved in the oxide, which could move that first error by 0.1 eV (6%) either way. Those are all in Si, SiGe, SiC or SiO₂, and no other material's, passivant's or step's energy was checked. In 162 cases drawn at random, a wider search from another seed found a top over 0.1 eV lower in r²SCAN for 11, by up to 1.05 eV (65% of its barrier). In 124 cases, VASP's r²SCAN barrier on the same structures differed by 0.01 eV on average (0.9%).", "notes": ["In r²SCAN another route's end, with the products placed otherwise, lies 0.62 eV under this one's, so the barrier from there is that much higher."], "conventions": "The reaction energy is the end's less the start's. Each is this route's own local minimum, with the reactants or the products side by side, and their lowest form can lie well under it. Atoms keep their numbers in the clean stack, but for added ones and the site's own H, which follow those, and z runs across the layers. Each near atom is given in one periodic image, so a bond may cross the cell's edge. An IAO charge is an atom's charge in our DFT code's intrinsic atomic orbitals. This thin cell's gap is wider than the bulk's, so it can hold a carrier on atoms that it would leave in a thick layer.", "bonds_in_HSE06": {"broken": ["Hf245–H290", "Hf260–H290", "Hf285–H290"], "formed": ["O179–H290", "Hf245–O249"]}, "barrier_eV": {"HSE06": 3.05, "HISS": 3.27, "r²SCAN": 3.13}, "reverse_barrier_eV": {"HSE06": 0.46, "HISS": 0.55, "r²SCAN": 0.42}, "reaction_energy_eV": {"HSE06": 2.59, "HISS": 2.72, "r²SCAN": 2.71}, "agreement_of_the_functionals": {"spread_of_the_barrier": "0.22 eV, or 7% of HSE06's barrier", "all_give_the_reaction_energy_one_sign": true}, "paths": {"HSE06": {"distance_along_it_angstrom": [0.0, 0.65, 1.48, 2.33, 2.85, 3.51, 4.0], "uncorrected_energy_eV": [0.0, 0.1, 1.08, 3.06, 2.96, 2.66, 2.61], "lengths_angstrom": {"O179–H290": [2.7, 2.55, 1.98, 1.09, 0.97, 0.96, 0.97], "Hf245–O249": [2.99, 2.91, 2.87, 2.83, 2.75, 2.68, 2.64], "Hf245–H290": [2.3, 2.36, 2.31, 2.37, 2.42, 2.63, 2.73], "Hf260–H290": [2.2, 2.13, 2.33, 2.89, 3.18, 3.71, 3.97], "Hf285–H290": [2.13, 2.08, 2.02, 2.13, 2.45, 2.85, 2.96]}}, "r²SCAN": {"distance_along_it_angstrom": [0.0, 0.65, 1.27, 1.89, 2.53, 3.23, 3.92], "uncorrected_energy_eV": [0.0, 0.1, 0.66, 2.16, 3.13, 2.88, 2.72], "lengths_angstrom": {"O179–H290": [2.69, 2.54, 2.17, 1.63, 1.03, 0.97, 0.97], "Hf245–O249": [2.97, 2.89, 2.85, 2.83, 2.77, 2.69, 2.64], "Hf245–H290": [2.29, 2.36, 2.33, 2.29, 2.39, 2.52, 2.72], "Hf260–H290": [2.2, 2.12, 2.2, 2.57, 2.99, 3.45, 3.95], "Hf285–H290": [2.13, 2.08, 2.04, 2.01, 2.23, 2.71, 2.97]}}}, "hydrogen's_vibrations_in_r²SCAN": {"moving_atoms_with_all_others_held": ["H290"], "harmonic_modes_per_cm": {"start": [801, 940, 1279], "top": [348, 1072, 2412], "end": [765, 833, 3531]}, "note": "The top's unstable mode needs atoms that are held here, so it isn't among these, and the top's zero-point term keeps a mode too many.", "zero_point_energy_to_add_eV": {"barrier": {"H": 0.05, "D": 0.036}, "reverse_barrier": {"H": -0.08, "D": -0.057}, "reaction_energy": {"H": 0.131, "D": 0.092}}}, "rates": {"about": "Estimates as (kT/h) exp(−barrier/kT), with any zero-point term above, and with no entropy or tunnelling. They are for atoms that already lie as at that end, so the supply of a reactant isn't in them. A barrier under 0.15 eV has none, nor has a path with no top between its ends, or an end that is held or that lies over a dip. The isotope ratio is from the harmonic partition functions of the modes above. An error of 0.1 eV is a factor of 18 at 125 °C, and of 6 at 400 °C.", "forward at 125 °C": {"log10_per_second": {"HSE06": -26.3, "HISS": -29.1, "r²SCAN": -27.3}, "spread_in_decades": 2.8, "rate_over_that_with_D_for_every_moving_H": 0.6}, "forward at 400 °C": {"log10_per_second": {"HSE06": -10.1, "HISS": -11.7, "r²SCAN": -10.7}, "spread_in_decades": 1.6, "rate_over_that_with_D_for_every_moving_H": 0.8}, "reverse at 125 °C": {"log10_per_second": {"HSE06": 8.1, "HISS": 7.0, "r²SCAN": 8.6}, "spread_in_decades": 1.6, "rate_over_that_with_D_for_every_moving_H": 1.8}, "reverse at 400 °C": {"log10_per_second": {"HSE06": 10.3, "HISS": 9.6, "r²SCAN": 10.6}, "spread_in_decades": 1.0, "rate_over_that_with_D_for_every_moving_H": 1.4}}, "electrons_in_HSE06": {"gap of Si, eV": 1.13, "start": {"iao_charges": {"H290": -0.36, "Hf285": 1.48, "Hf260": 1.59, "Hf245": 1.47, "O179": -0.79}, "localised orbitals over the valence edge of Si": [{"eV": 2.48, "spin": "both", "filling": 0.0, "largest_shares": {"Hf140": 0.16, "Hf285": 0.1, "H290": 0.04, "Hf239": 0.03}}]}, "top": {"iao_charges": {"H290": 0.18, "Hf285": 1.29, "Hf260": 1.45, "Hf245": 1.33, "O179": -0.79}, "localised orbitals over the valence edge of Si": [{"eV": -0.55, "spin": "both", "filling": 1.0, "largest_shares": {"H290": 0.27, "Hf285": 0.14, "Hf260": 0.13, "O179": 0.09}}, {"eV": 2.05, "spin": "both", "filling": 0.0, "largest_shares": {"Hf285": 0.08, "Hf253": 0.08, "Hf260": 0.07, "Hf274": 0.07}}]}, "end": {"iao_charges": {"H290": 0.38, "Hf285": 1.27, "Hf260": 1.39, "Hf245": 1.28, "O179": -0.72}, "localised orbitals over the valence edge of Si": [{"eV": -0.11, "spin": "both", "filling": 1.0, "largest_shares": {"Hf285": 0.23, "Hf260": 0.22, "Hf245": 0.14, "O158": 0.06}}, {"eV": 2.09, "spin": "both", "filling": 0.0, "largest_shares": {"Hf253": 0.1, "Hf260": 0.09, "Hf285": 0.08, "Hf245": 0.05}}]}}, "ends_in_HSE06": {"start": [{"atom": "H290", "bonds_angstrom": {"Hf285": 2.135, "Hf260": 2.199, "Hf245": 2.295}, "bond_angles_degrees": [98.4, 102.9, 143.7]}, {"atom": "Hf285", "bonds_angstrom": {"O151": 2.004, "O231": 2.066, "O234": 2.091, "H290": 2.135, "O179": 2.144, "O225": 2.161, "O132": 2.274}}, {"atom": "Hf260", "bonds_angstrom": {"O221": 1.91, "O190": 1.961, "O259": 2.067, "O249": 2.15, "H290": 2.199, "O158": 2.241}}, {"atom": "Hf245", "bonds_angstrom": {"O218": 1.925, "O234": 2.037, "O284": 2.082, "O158": 2.088, "O265": 2.166, "H290": 2.295}}, {"atom": "O179", "bonds_angstrom": {"Hf253": 2.109, "Hf285": 2.144, "Hf141": 2.163}, "bond_angles_degrees": [100.1, 100.2, 119.9]}], "end": [{"atom": "H290", "bonds_angstrom": {"O179": 0.966}}, {"atom": "Hf285", "bonds_angstrom": {"O234": 2.051, "O231": 2.054, "O151": 2.084, "O225": 2.126, "O132": 2.274, "O179": 2.317, "Hf260": 3.872}}, {"atom": "Hf260", "bonds_angstrom": {"O221": 1.906, "O190": 2.024, "O259": 2.059, "O249": 2.194, "O158": 2.337, "Hf285": 3.872}}, {"atom": "Hf245", "bonds_angstrom": {"O218": 1.979, "O234": 2.051, "O284": 2.072, "O158": 2.114, "O265": 2.164, "O249": 2.643}}, {"atom": "O179", "bonds_angstrom": {"H290": 0.966, "Hf141": 2.225, "Hf253": 2.277, "Hf285": 2.317}, "bond_angles_degrees": [91.9, 100.2, 100.4, 117.0, 123.0, 125.1]}]}, "near_atoms_in_HSE06_angstrom": {"start": {"H290": [0.6, 0.98, -1.37], "O179": [0.34, -0.66, 0.76], "Hf285": [2.12, -0.01, -0.24], "O158": [-1.74, 1.03, -0.58], "Hf245": [-0.3, 2.24, 0.32], "Hf253": [-0.24, -2.24, -0.51], "O234": [1.6, 1.71, 0.83], "O231": [1.8, -2.0, -0.72], "Hf260": [-1.12, 0.65, -2.7], "O195": [-2.27, -1.81, -0.46], "O259": [-0.64, -1.36, -2.55], "Hf141": [1.13, -1.08, 2.72], "O218": [-0.87, 2.19, 2.16], "O151": [2.94, -0.78, 1.42], "Hf144": [-3.17, -0.2, 0.56], "O244": [-0.74, -2.31, 2.55], "O229": [-2.68, -0.03, 2.44], "O246": [-0.29, 0.12, 3.74], "O132": [3.02, -0.62, -2.24], "O249": [-1.39, 2.76, -2.41], "O149": [1.67, -3.01, 2.38], "O225": [4.08, 0.82, -0.61], "O221": [0.01, 0.95, -4.21], "Si271": [4.07, 0.6, -2.26], "O264": [1.73, 3.9, -2.26], "O143": [3.4, 1.97, -2.77]}, "top, those over 0.1 Å from the start": {"H290": [0.0, 0.0, 0.0], "O179": [0.18, -0.69, 0.82], "O158": [-1.88, 1.12, -0.51], "Hf245": [-0.33, 2.34, 0.27], "Hf253": [-0.29, -2.26, -0.67], "Hf260": [-1.07, 0.59, -2.62], "O259": [-0.73, -1.45, -2.69]}, "end, those over 0.1 Å from the start": {"H290": [-0.52, -0.11, 1.24], "O179": [0.2, -0.68, 0.93], "Hf285": [2.01, 0.09, -0.28], "O158": [-1.91, 1.09, -0.51], "Hf245": [-0.36, 2.38, 0.14], "Hf253": [-0.33, -2.21, -0.67], "O234": [1.49, 1.77, 0.77], "O231": [1.68, -1.91, -0.64], "Hf260": [-1.03, 0.62, -2.62], "O259": [-0.77, -1.42, -2.7], "Hf141": [1.19, -1.15, 2.87], "O218": [-0.91, 2.21, 2.03], "O151": [2.82, -0.75, 1.44], "Hf144": [-3.3, -0.16, 0.53], "O132": [2.91, -0.58, -2.26], "O249": [-1.29, 2.78, -2.3], "O225": [3.97, 0.84, -0.63]}}, "run_times": ["r²SCAN relaxation in our DFT code (289 atoms): 156 s on 16 vCPUs (AMD EPYC).", "r²SCAN single point with a search for lower states in our DFT code (289 atoms): 184 s on 32 vCPUs (AMD EPYC).", "sketches of the reaction's routes from a model of springs: 4 s on 2 vCPUs (AMD EPYC).", "searches for saddles and their ends with a learned potential, and not DFT (289 atoms): 33 s on one shared H100.", "r²SCAN single point in our DFT code, 4 runs (289 atoms): 87 to 201 s each on 16 vCPUs (AMD EPYC, AMD EPYC 9755, Intel Xeon).", "r²SCAN relaxation of a reaction's end in our DFT code, 8 runs (289 atoms): 168 to 526 s each on 16 vCPUs (AMD EPYC, AMD EPYC 9755, Intel Xeon).", "r²SCAN elastic band in our DFT code (289 atoms): 1,377 s on 32 vCPUs (AMD EPYC 9755).", "r²SCAN single point with a search for lower states in our DFT code, 3 runs (289 atoms): 32 to 39 s each on one H100.", "HSE06 relaxation in our DFT code (289 atoms): 481 s on 32 vCPUs (AMD EPYC).", "HSE06 single point with a search for lower states in our DFT code, 4 runs (289 atoms): 74 to 86 s each on one H100.", "HSE06 relaxation of a reaction's end in our DFT code, 2 runs (289 atoms): 22 to 25 s each on one H100.", "HSE06 elastic band in our DFT code (289 atoms): 178 s on one H100.", "HISS single point with a search for lower states in our DFT code, 3 runs (289 atoms): 100 to 112 s each on one H100.", "HISS single point with a search for lower states in our DFT code (289 atoms): 100 s on one H200.", "r²SCAN displacements of hydrogen in our DFT code, 3 runs (289 atoms): 354 to 630 s each on 16 vCPUs (AMD EPYC, Intel Xeon, Intel Xeon 6975P-C)."]}